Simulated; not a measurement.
{"formula": "KBF4", "space_group": "Pnma", "property": "infrared spectrum", "method": {"name": "r²SCAN, from the harmonic vibrations at Γ and the Born charges", "program": "our DFT code", "known_error": "In our tests of r²SCAN on 200 measured infrared and Raman lines of 41 crystals, half of the frequencies were within 1.6% and nine in ten within 7%, soft ones worst, but no intensity was compared with a measurement."}, "notes": ["By symmetry, the optical modes are 11Ag + 7B1g + 11B2g + 7B3g, seen in Raman spectra alone; 10B1u + 6B2u + 10B3u, seen in infrared spectra alone; and 7Au, seen in neither.", "Only a few kinds of bond are examined in naming a mode's motion, so it may also stretch others.", "The lines are at their harmonic, transverse frequencies. Stability away from Γ wasn't calculated. Intensities are areas, averaged over directions and for a mole of the formula as it's written. A relative one has the largest as 100, and is null where symmetry forbids the line. Brackets give the direction of the field that is absorbed. Only the main shares of the kinetic energy are given.", "The remaining notes are on the crystal's structure and ground state.", "The gap of a halide in r²SCAN is typically 25 to 35% too narrow, by our tests."], "caution": "Some of these results are doubtful; see the notes after them.", "structure": {"cell": {"a": 8.577, "b": 5.389, "c": 6.964}, "sites": [["K", "4c", 0.1829, 0.25, 0.1594], ["B", "4c", 0.066, 0.25, 0.6886], ["F", "4c", 0.1878, 0.25, 0.5551], ["F", "4c", 0.4217, 0.25, 0.9029], ["F", "8d", 0.0789, 0.0381, 0.806]], "relaxed_in": "r²SCAN", "starting_structure": "a measured one from the Crystallography Open Database"}, "values": {"infrared_active_lines": 26, "strongest_line_cm-1": 1018, "its_intensity_km_per_mol": 609, "total_intensity_km_per_mol": 2009, "highest_polar_longitudinal_frequency_cm-1": 1180, "lines": [{"frequency_cm-1": 47, "symmetry": "Au", "relative_intensity": null, "raman_active": false, "kinetic_energy": "F 81%"}, {"frequency_cm-1": 49, "symmetry": "B3g", "relative_intensity": null, "raman_active": true, "kinetic_energy": "F 66%, K 33%", "motion": "turns BF₄ groups"}, {"frequency_cm-1": 52, "symmetry": "Ag", "relative_intensity": null, "raman_active": true, "kinetic_energy": "F 91%"}, {"frequency_cm-1": 56, "symmetry": "B2u (∥ b)", "relative_intensity": 3, "raman_active": false, "kinetic_energy": "F 79%, K 20%", "motion": "turns BF₄ groups"}, {"frequency_cm-1": 58, "symmetry": "B3u (∥ a)", "relative_intensity": 0, "raman_active": false, "kinetic_energy": "F 90%", "motion": "turns BF₄ groups"}, {"frequency_cm-1": 64, "symmetry": "B1g", "relative_intensity": null, "raman_active": true, "kinetic_energy": "F 55%, K 41%"}, {"frequency_cm-1": 74, "symmetry": "Ag", "relative_intensity": null, "raman_active": true, "kinetic_energy": "K 50%, F 46%"}, {"frequency_cm-1": 75, "symmetry": "Au", "relative_intensity": null, "raman_active": false, "kinetic_energy": "F 58%, K 39%"}, {"frequency_cm-1": 75, "symmetry": "B1u (∥ c)", "relative_intensity": 1, "raman_active": false, "kinetic_energy": "F 87%", "motion": "turns BF₄ groups"}, {"frequency_cm-1": 81, "symmetry": "B2g", "relative_intensity": null, "raman_active": true, "kinetic_energy": "F 63%, K 28%", "motion": "shifts BF₄ groups"}, {"frequency_cm-1": 83, "symmetry": "B1g", "relative_intensity": null, "raman_active": true, "kinetic_energy": "F 96%", "motion": "turns BF₄ groups"}, {"frequency_cm-1": 85, "symmetry": "B2g", "relative_intensity": null, "raman_active": true, "kinetic_energy": "F 90%", "motion": "turns BF₄ groups"}, {"frequency_cm-1": 87, "symmetry": "B3u (∥ a)", "relative_intensity": 0, "raman_active": false, "kinetic_energy": "F 75%", "motion": "shifts BF₄ groups"}, {"frequency_cm-1": 97, "symmetry": "B3g", "relative_intensity": null, "raman_active": true, "kinetic_energy": "F 85%", "motion": "turns BF₄ groups"}, {"frequency_cm-1": 97, "symmetry": "Ag", "relative_intensity": null, "raman_active": true, "kinetic_energy": "F 63%, K 30%"}, {"frequency_cm-1": 99, "symmetry": "Au", "relative_intensity": null, "raman_active": false, "kinetic_energy": "F 96%", "motion": "turns BF₄ groups"}, {"frequency_cm-1": 102, "symmetry": "B3g", "relative_intensity": null, "raman_active": true, "kinetic_energy": "F 83%", "motion": "shifts BF₄ groups"}, {"frequency_cm-1": 112, "symmetry": "B1g", "relative_intensity": null, "raman_active": true, "kinetic_energy": "F 95%", "motion": "turns BF₄ groups"}, {"frequency_cm-1": 116, "symmetry": "B2u (∥ b)", "relative_intensity": 0, "raman_active": false, "kinetic_energy": "F 93%", "motion": "turns BF₄ groups"}, {"frequency_cm-1": 120, "symmetry": "B3g", "relative_intensity": null, "raman_active": true, "kinetic_energy": "F 54%, K 46%"}, {"frequency_cm-1": 123, "symmetry": "Ag", "relative_intensity": null, "raman_active": true, "kinetic_energy": "K 62%, F 33%"}, {"frequency_cm-1": 123, "symmetry": "B2g", "relative_intensity": null, "raman_active": true, "kinetic_energy": "F 92%", "motion": "shifts BF₄ groups"}, {"frequency_cm-1": 124, "symmetry": "B1u (∥ c)", "relative_intensity": 2, "raman_active": false, "kinetic_energy": "F 73%, K 17%", "motion": "shifts BF₄ groups"}, {"frequency_cm-1": 129, "symmetry": "Au", "relative_intensity": null, "raman_active": false, "kinetic_energy": "F 53%, K 47%"}, {"frequency_cm-1": 129, "symmetry": "B1g", "relative_intensity": null, "raman_active": true, "kinetic_energy": "K 57%, F 42%"}, {"frequency_cm-1": 134, "symmetry": "B3u (∥ a)", "relative_intensity": 0, "raman_active": false, "kinetic_energy": "K 85%"}, {"frequency_cm-1": 135, "symmetry": "B2u (∥ b)", "relative_intensity": 6, "raman_active": false, "kinetic_energy": "F 56%, K 42%"}, {"frequency_cm-1": 140, "symmetry": "B1u (∥ c)", "relative_intensity": 3, "raman_active": false, "kinetic_energy": "K 80%, F 18%"}, {"frequency_cm-1": 145, "symmetry": "B2g", "relative_intensity": null, "raman_active": true, "kinetic_energy": "K 67%, F 30%"}, {"frequency_cm-1": 146, "symmetry": "B1u (∥ c)", "relative_intensity": 3, "raman_active": false, "kinetic_energy": "K 62%, F 36%"}, {"frequency_cm-1": 158, "symmetry": "Ag", "relative_intensity": null, "raman_active": true, "kinetic_energy": "K 54%, F 42%"}, {"frequency_cm-1": 161, "symmetry": "B3u (∥ a)", "relative_intensity": 8, "raman_active": false, "kinetic_energy": "K 60%, F 37%"}, {"frequency_cm-1": 167, "symmetry": "B2g", "relative_intensity": null, "raman_active": true, "kinetic_energy": "K 99%"}, {"frequency_cm-1": 354, "symmetry": "B2g", "relative_intensity": null, "raman_active": true, "kinetic_energy": "F 100%", "motion": "bends BF₄ groups"}, {"frequency_cm-1": 355, "symmetry": "Ag", "relative_intensity": null, "raman_active": true, "kinetic_energy": "F 100%", "motion": "bends BF₄ groups"}, {"frequency_cm-1": 356, "symmetry": "B1u (∥ c)", "relative_intensity": 0, "raman_active": false, "kinetic_energy": "F 100%", "motion": "bends BF₄ groups"}, {"frequency_cm-1": 357, "symmetry": "B1g", "relative_intensity": null, "raman_active": true, "kinetic_energy": "F 100%", "motion": "bends BF₄ groups"}, {"frequency_cm-1": 358, "symmetry": "B3g", "relative_intensity": null, "raman_active": true, "kinetic_energy": "F 100%", "motion": "bends BF₄ groups"}, {"frequency_cm-1": 360, "symmetry": "B2u (∥ b)", "relative_intensity": 0, "raman_active": false, "kinetic_energy": "F 100%", "motion": "bends BF₄ groups"}, {"frequency_cm-1": 364, "symmetry": "B3u (∥ a)", "relative_intensity": 0, "raman_active": false, "kinetic_energy": "F 100%", "motion": "bends BF₄ groups"}, {"frequency_cm-1": 365, "symmetry": "Au", "relative_intensity": null, "raman_active": false, "kinetic_energy": "F 100%", "motion": "bends BF₄ groups"}, {"frequency_cm-1": 513, "symmetry": "Au", "relative_intensity": null, "raman_active": false, "kinetic_energy": "F 92%", "motion": "bends BF₄ groups"}, {"frequency_cm-1": 515, "symmetry": "B2u (∥ b)", "relative_intensity": 1, "raman_active": false, "kinetic_energy": "F 92%", "motion": "bends BF₄ groups"}, {"frequency_cm-1": 516, "symmetry": "B1u (∥ c)", "relative_intensity": 1, "raman_active": false, "kinetic_energy": "F 92%", "motion": "bends BF₄ groups"}, {"frequency_cm-1": 521, "symmetry": "Ag", "relative_intensity": null, "raman_active": true, "kinetic_energy": "F 93%", "motion": "bends BF₄ groups"}, {"frequency_cm-1": 521, "symmetry": "B3u (∥ a)", "relative_intensity": 0, "raman_active": false, "kinetic_energy": "F 92%", "motion": "bends BF₄ groups"}, {"frequency_cm-1": 522, "symmetry": "B2g", "relative_intensity": null, "raman_active": true, "kinetic_energy": "F 93%", "motion": "bends BF₄ groups"}, {"frequency_cm-1": 523, "symmetry": "B3g", "relative_intensity": null, "raman_active": true, "kinetic_energy": "F 93%", "motion": "bends BF₄ groups"}, {"frequency_cm-1": 523, "symmetry": "B1g", "relative_intensity": null, "raman_active": true, "kinetic_energy": "F 93%", "motion": "bends BF₄ groups"}, {"frequency_cm-1": 528, "symmetry": "B3u (∥ a)", "relative_intensity": 2, "raman_active": false, "kinetic_energy": "F 91%", "motion": "bends BF₄ groups"}, {"frequency_cm-1": 529, "symmetry": "Ag", "relative_intensity": null, "raman_active": true, "kinetic_energy": "F 92%", "motion": "bends BF₄ groups"}, {"frequency_cm-1": 529, "symmetry": "B1u (∥ c)", "relative_intensity": 0, "raman_active": false, "kinetic_energy": "F 93%", "motion": "bends BF₄ groups"}, {"frequency_cm-1": 532, "symmetry": "B2g", "relative_intensity": null, "raman_active": true, "kinetic_energy": "F 93%", "motion": "bends BF₄ groups"}, {"frequency_cm-1": 770, "symmetry": "B3u (∥ a)", "relative_intensity": 0, "raman_active": false, "kinetic_energy": "F 100%", "motion": "stretches B–F symmetrically"}, {"frequency_cm-1": 771, "symmetry": "B2g", "relative_intensity": null, "raman_active": true, "kinetic_energy": "F 100%", "motion": "stretches B–F symmetrically"}, {"frequency_cm-1": 771, "symmetry": "B1u (∥ c)", "relative_intensity": 0, "raman_active": false, "kinetic_energy": "F 100%", "motion": "stretches B–F symmetrically"}, {"frequency_cm-1": 772, "symmetry": "Ag", "relative_intensity": null, "raman_active": true, "kinetic_energy": "F 100%", "motion": "stretches B–F symmetrically"}, {"frequency_cm-1": 1017, "symmetry": "Au", "relative_intensity": null, "raman_active": false, "kinetic_energy": "B 81%, F 19%", "motion": "stretches B–F antisymmetrically"}, {"frequency_cm-1": 1018, "symmetry": "B2u (∥ b)", "relative_intensity": 100, "raman_active": false, "kinetic_energy": "B 81%, F 19%", "motion": "stretches B–F antisymmetrically"}, {"frequency_cm-1": 1038, "symmetry": "B3g", "relative_intensity": null, "raman_active": true, "kinetic_energy": "B 81%, F 19%", "motion": "stretches B–F antisymmetrically"}, {"frequency_cm-1": 1041, "symmetry": "B1g", "relative_intensity": null, "raman_active": true, "kinetic_energy": "B 81%, F 19%", "motion": "stretches B–F antisymmetrically"}, {"frequency_cm-1": 1048, "symmetry": "B1u (∥ c)", "relative_intensity": 97, "raman_active": false, "kinetic_energy": "B 80%, F 20%", "motion": "stretches B–F antisymmetrically"}, {"frequency_cm-1": 1051, "symmetry": "Ag", "relative_intensity": null, "raman_active": true, "kinetic_energy": "B 80%, F 20%", "motion": "stretches B–F antisymmetrically"}, {"frequency_cm-1": 1055, "symmetry": "B3u (∥ a)", "relative_intensity": 9, "raman_active": false, "kinetic_energy": "B 79%, F 21%", "motion": "stretches B–F antisymmetrically"}, {"frequency_cm-1": 1078, "symmetry": "Ag", "relative_intensity": null, "raman_active": true, "kinetic_energy": "B 80%, F 20%", "motion": "stretches B–F antisymmetrically"}, {"frequency_cm-1": 1089, "symmetry": "B3u (∥ a)", "relative_intensity": 90, "raman_active": false, "kinetic_energy": "B 79%, F 21%", "motion": "stretches B–F antisymmetrically"}, {"frequency_cm-1": 1097, "symmetry": "B2g", "relative_intensity": null, "raman_active": true, "kinetic_energy": "B 80%, F 20%", "motion": "stretches B–F antisymmetrically"}, {"frequency_cm-1": 1117, "symmetry": "B2g", "relative_intensity": null, "raman_active": true, "kinetic_energy": "B 80%, F 20%", "motion": "stretches B–F antisymmetrically"}, {"frequency_cm-1": 1165, "symmetry": "B1u (∥ c)", "relative_intensity": 0, "raman_active": false, "kinetic_energy": "B 80%, F 20%", "motion": "stretches B–F antisymmetrically"}]}, "ground_state": {"method": "r²SCAN", "program": "our DFT code", "energy_above_hull_meV_per_atom": 0, "magnetic_order": "none"}, "notes_on_the_results": {"notes": ["The second strongest line, at 1048 cm⁻¹, is 97% as strong as the strongest, so a small error could make them change places.", "The Born charges, as means over directions and each element's atoms, are 1.19 for K, 2.26 for B and −0.86 for F. A line's dipole needn't follow from the mean Born charges, since their principal values run from −1.35 to −0.59 for F.", "The remaining notes are on the crystal's structure and ground state.", "Only estimates put some other structures of this formula higher, so one may still be lower. They rest partly on a stored DFT result in ABINIT's r²SCAN, shifted by a fit to the scale of our DFT code's r²SCAN, and partly on a structure that a learned potential relaxed, and DFT didn't."]}, "run_times": {"this_property": ["Our DFT code, r²SCAN DFPT Γ-point phonons, permittivity and Born charges with their ground state (24 atoms, 36 k-points, further k-points of its own for the field's response): 48 s on 16 vCPUs (AMD EPYC)."]}}